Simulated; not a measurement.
{"formula": "K2MnV4O12", "space_group": "P2_1/c", "property": "electric field gradients and quadrupole couplings", "method": {"name": "r²SCAN+U (U = 1.7 eV on Mn and 1 eV on V)", "program": "dft", "known_error": "In our tests on 74 crystals, none a known magnet or with a U, 83 quadrupole couplings lay typically 10% from the measured ones, but small ones can be far off, and in four salts with nearly degenerate d orbitals Fe's Mössbauer splittings were mostly 1.6 to 3 times too large."}, "notes": ["The gradients are for atoms at rest. Vzz is the tensor's principal value of largest size. A coupling is the size of eQVzz/h, for the isotope's tabulated quadrupole moment Q (Stone, IAEA, INDC(NDS)-0833, 2021). A site's number counts its element's sites in the structure's order.", "The gradients are those of the magnetic state, whose order, uneven filling of the orbitals or slight distortion can give a site a gradient or an asymmetry that the structure's symmetry forbids. Where it makes a site's atoms differ, the largest is given. An NQR line leaves out the hyperfine field of that order, which would split it.", "The remaining notes are on the crystal's structure and ground state.", "In our tests on oxides of divalent Mn or Ni, the gap in r²SCAN with a U was mostly too narrow, by up to 1.8 eV.", "r²SCAN+U can choose the wrong magnetic order, or give one to a crystal that really has none."], "caution": "Some of these results are doubtful; see the notes after them.", "structure": {"cell": {"a": 8.234, "b": 9.211, "c": 9.664, "beta": 123.28}, "sites": [["K", "4e", 0.2659, 0.2033, 0.4033], ["Mn", "2a", 0, 0, 0], ["V", "4e", 0.214, 0.7165, 0.8772], ["V", "4e", 0.4635, 0.5569, 0.2588], ["O", "4e", 0.0618, 0.622, 0.7088], ["O", "4e", 0.0792, 0.6783, 0.4132], ["O", "4e", 0.2964, 0.0757, 0.1361], ["O", "4e", 0.3621, 0.5929, 0.0419], ["O", "4e", 0.3702, 0.6793, 0.3429], ["O", "4e", 0.4077, 0.1095, 0.7705]], "relaxed_in": "r²SCAN+U (U = 1.7 eV on Mn and 1 eV on V)", "starting_structure": "a measured one from the Crystallography Open Database"}, "values": {"sites": {"K": {"Vzz_1e21_V_per_m2": 0.75, "asymmetry": 0.52, "isotope": "39K", "quadrupole_coupling_size_MHz": 1.09, "highest_NQR_line_MHz": 0.571}, "Mn": {"Vzz_1e21_V_per_m2": -0.69, "asymmetry": 0.94, "isotope": "55Mn", "quadrupole_coupling_size_MHz": 5.53, "highest_NQR_line_MHz": 1.48}, "V1": {"Vzz_1e21_V_per_m2": 2.56, "asymmetry": 0.74, "Vzz_axis": "at 85° to its shortest bond (to O)", "isotope": "51V", "quadrupole_coupling_size_MHz": 3.21, "highest_NQR_line_MHz": 0.649}, "V2": {"Vzz_1e21_V_per_m2": -4.19, "asymmetry": 0.48, "Vzz_axis": "at 28° to its shortest bond (to O)", "isotope": "51V", "quadrupole_coupling_size_MHz": 5.27, "highest_NQR_line_MHz": 1.1}, "O1": {"Vzz_1e21_V_per_m2": -3.42, "asymmetry": 0.56, "isotope": "17O", "quadrupole_coupling_size_MHz": 2.12, "highest_NQR_line_MHz": 0.602}, "O2": {"Vzz_1e21_V_per_m2": -3.39, "asymmetry": 0.46, "isotope": "17O", "quadrupole_coupling_size_MHz": 2.1, "highest_NQR_line_MHz": 0.607}, "O3": {"Vzz_1e21_V_per_m2": -3.91, "asymmetry": 0.22, "isotope": "17O", "quadrupole_coupling_size_MHz": 2.42, "highest_NQR_line_MHz": 0.719}, "O4": {"Vzz_1e21_V_per_m2": 4.31, "asymmetry": 0.51, "isotope": "17O", "quadrupole_coupling_size_MHz": 2.67, "highest_NQR_line_MHz": 0.766}, "O5": {"Vzz_1e21_V_per_m2": 4.5, "asymmetry": 0.58, "isotope": "17O", "quadrupole_coupling_size_MHz": 2.79, "highest_NQR_line_MHz": 0.79}, "O6": {"Vzz_1e21_V_per_m2": -2.44, "asymmetry": 0.58, "isotope": "17O", "quadrupole_coupling_size_MHz": 1.51, "highest_NQR_line_MHz": 0.427}}}, "ground_state": {"method": "r²SCAN+U", "program": "dft", "energy_above_hull_meV_per_atom": 0, "magnetic_order": "ferromagnetic", "kind_of_order_is_decided_in_this_method": false}, "notes_on_the_results": {"notes": ["By Löwdin's projections, V1's d orbitals hold 3.25 electrons, and dxy + dx²−y² − (dxz + dyz)/2 − dz² is +0.15, with z along the axis of Vzz; V2's d orbitals hold 3.26 electrons, and dxy + dx²−y² − (dxz + dyz)/2 − dz² is −0.24, with z along the axis of Vzz. These counts move charge from anions to cations, so they compare only between sites with like neighbours, and to about 0.03 electron. A positive imbalance makes Vzz more positive, but uneven p orbitals, which aren't counted, often outweigh it.", "Where the asymmetry is near 1, Vzz's sign and axis say little.", "The remaining notes are on the crystal's structure and ground state.", "The magnetic order is undecided, since the lowest states are too close to rank with confidence.", "The gap depends on the order: in r²SCAN+U and on the same k-points, another state, with opposed spins and no net moment, has a gap that is 0.07 eV wider."]}, "run_times": {"this_property": ["r²SCAN+U single point with electric field gradients (38 atoms, 64 k-points, spin-polarised): 91 s on 16 vCPUs (AMD EPYC).", "r²SCAN+U single point (38 atoms, 64 k-points, spin-polarised): 1.7 min on 16 vCPUs (AMD EPYC).", "Together these used 51 vCPU-minutes."]}}